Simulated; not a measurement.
{"formula": "Ba7TiN6", "space_group": "Pbcn", "property": "Bader charges", "method": {"name": "r²SCAN, with Bader's analysis of the density", "program": "our DFT code", "known_error": "In our tests on over 100 crystals, our DFT code's and VASP's mean charges of an element differed by 0.01 e in the median, and by about 0.3 e at most, in perchlorates, where our DFT code's match a calculation with all the electrons."}, "notes": ["A Bader charge is not an oxidation state: in a salt it's usually smaller, and in an alloy it also counts how the atoms share the space.", "Our own script averages the atoms' charges, and gives any maximum of the density on a bond between two like atoms of a non-metal or metalloid to those atoms.", "The remaining notes are on the crystal's structure and ground state.", "The gap in r²SCAN is typically 20 to 30% too narrow, by our tests."], "values": {"mean_charges_e": {"Ba": 1.27, "Ti": 1.89, "N": -1.8}, "mean_basin_volumes_Å3": {"Ba": 26.5, "Ti": 8.8, "N": 19.8}}, "structure": {"cell": {"a": 12.416, "b": 6.988, "c": 14.448}, "sites": [["Ba", "4c", 0, 0.0716, 0.25], ["Ba", "8d", 0.0338, 0.2424, 0.5201], ["Ba", "8d", 0.212, 0.4018, 0.1251], ["Ba", "8d", 0.2312, 0.3309, 0.8722], ["Ti", "4c", 0, 0.5788, 0.25], ["N", "8d", 0.0522, 0.419, 0.3507], ["N", "8d", 0.1177, 0.253, 0.7102], ["N", "8d", 0.1637, 0.1036, 0.0008]], "relaxed_in": "r²SCAN", "starting_structure": "a calculated one from the Materials Project"}, "ground_state": {"method": "r²SCAN", "program": "our DFT code", "energy_above_hull_meV_per_atom": 35, "magnetic_order": "none"}, "run_times": {"this_property": ["Our DFT code, r²SCAN single point with Bader charges (56 atoms, 32 k-points): 51 s on 16 vCPUs (Intel Xeon)."]}}